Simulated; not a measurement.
{"formula": "KCN", "space_group": "Pmmn", "property": "refractive index and optical absorption", "method": {"name": "r²SCAN by independent particles, moved to HSE06's gap, without excitons, local fields, phonons or spin–orbit coupling", "program": "dft", "known_error": "In our tests on 54 crystals with direct gaps over 1.2 eV, it missed the refractive index measured below the gap by 3% on average, while Abbe numbers were about a quarter too high, and absorption near the edge was often only half the measured."}, "notes": ["Local fields, which are strong in a molecule or a molecular ion, would lower the index most along its bonds, and can halve the birefringence.", "The onsets share the error of HSE06's gap. In our tests on 19 crystals other than halides to which it gave over 6 eV, HSE06 missed the measured gap, mostly an edge of absorption, by 0.65 eV on average, and was usually too narrow.", "Coordinates of k are in the reciprocal axes of the conventional cell.", "The remaining notes are on the crystal's structure and ground state.", "The gap in r²SCAN is typically 20 to 30% too narrow, by our tests."], "structure": {"origin_choice": 2, "cell": {"a": 4.199, "b": 6.085, "c": 5.3}, "sites": [["K", "2a", 0.25, 0.25, 0.225], ["C", "2b", 0.25, 0.75, 0.3593], ["N", "2b", 0.25, 0.75, 0.1387]], "relaxed_in": "r²SCAN", "starting_structure": "a calculated one from the Materials Cloud three-dimensional crystals database, as copied in the data set Massive Atomic Diversity"}, "values": {"refractive_index_at_long_wavelengths": 1.47, "electronic_permittivity": 2.16, "refractive_index_at_589_nm": 1.48, "refractive_index_at_589_nm_by_polarisation": {"along a": 1.42, "along b": 1.42, "along c": 1.6}, "birefringence_at_long_wavelengths": 0.17, "birefringence_at_589_nm": 0.178, "abbe_number": 54, "onset_of_direct_absorption_at_1_per_μm_eV": 7.14, "onset_above_band_gap_eV": 0.25, "onset_of_direct_absorption_at_10_per_μm_eV": 7.51, "direct_absorption_at_589_nm_per_μm": 0, "efficiency_of_an_ideal_solar_cell_0.5_μm_thick_by_direct_absorption_percent": 0.0}, "measured": ["Measured on KCN (cubic, Fm-3m): refractive index 1.41 (at 589 nm).", "Measured on KCN (Fm-3m): refractive index 1.41 (single crystal, at 589 nm, 298 K)."], "ground_state": {"method": "r²SCAN", "program": "dft", "energy_above_hull_meV_per_atom": 121, "magnetic_order": "none"}, "notes_on_the_results": {"notes": ["Every transition is moved up by 1.22 eV, which makes the least direct gap 7.14 eV, as in HSE06. The band gap in HSE06 is 6.89 eV, and without phonons nothing is absorbed between the two.", "The transition across r²SCAN's least direct gap, at a point near k = (0, 0, 0.27), is weak: its Kane energy 2|p|²/m is 0.53 eV, as a mean over polarisations (0.00 along a, 1.6 along b and 0.00 along c). The first transition at that point whose mean Kane energy is 1 eV or more lies 1.22 eV higher.", "Some polarisation reaches 1 per μm at 7.14 eV, and at 7.66 eV all of them do, a spread of 0.52 eV. By axis, it is first reached at 7.36 eV along a, 7.14 eV along b and 7.66 eV along c.", "Up to 14 eV, the mean ε₂, smoothed, has peaks of 3.0 at 9.8 eV and 2.2 at 11.0 eV."]}, "run_times": {"this_property": ["HSE06 single point with band energies (6 atoms, 54 k-points, bands at 7 k-points): 11 s on 16 vCPUs (AMD EPYC).", "r²SCAN single point with independent-particle optics, 2 runs (6 atoms, 120 k-points): 7 s (1 k-point for the optics, 17 empty bands) and 44 s (28 empty bands) on 4 vCPUs (AMD EPYC).", "Together these used 6.3 vCPU-minutes."]}}